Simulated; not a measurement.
{"formula": "MgZnS2", "space_group": "Pmn2_1", "property": "effective masses", "method": {"name": "r²SCAN without spin–orbit coupling or phonons, as the bare bands' conductivity masses, averaged over each edge's carriers at 300 K", "program": "The DFT code and BoltzTraP2 26.3.1", "known_error": "In our tests against HSE06 with spin–orbit coupling, r²SCAN's mean masses were 8% off for the electrons of 12 semiconductors and 13% off for the holes of nine, which were mostly too light."}, "notes": ["A carrier's mass is the harmonic mean over directions.", "The distance to the next band is the least at one k-point, among the states within 0.1 eV of the edge.", "The remaining notes are on the crystal's structure and ground state.", "The gap in r²SCAN is typically 20 to 30% too narrow, by our tests."], "values": {"electron_mass_mₑ": 0.26, "electron_masses_by_direction_mₑ": {"along a": 0.23, "along c": 0.26, "along b": 0.28}, "electron_density_of_states_mass_mₑ": 0.25, "effective_density_of_conduction_states_at_300_K_per_cm3": 3.1e+18, "conduction_bottom_at": "Γ", "distance_to_the_next_conduction_band_eV": 0.48, "hole_mass_mₑ": 1.3, "hole_masses_by_direction_mₑ": {"along a": 1.0, "along c": 1.1, "along b": 2.4}, "hole_density_of_states_mass_mₑ": 1.9, "effective_density_of_valence_states_at_300_K_per_cm3": 6.5e+19, "valence_top_at": "Γ", "distance_to_the_next_valence_band_eV": 0.0}, "structure": {"cell": {"a": 3.906, "b": 6.812, "c": 6.344}, "sites": [["Mg", "2a", 0, 0.0871, 0], ["Zn", "2a", 0, 0.4197, 0.4992], ["S", "2a", 0, 0.0943, 0.6158], ["S", "2a", 0, 0.427, 0.1282]], "relaxed_in": "r²SCAN", "starting_structure": "a calculated one from the Alexandria database"}, "ground_state": {"method": "r²SCAN", "program": "dft", "energy_above_hull_meV_per_atom": 26, "magnetic_order": "none"}, "run_times": {"this_property": ["r²SCAN single point with band energies, 3 runs (8 atoms, 54 k-points): from 17 s (bands at 69 k-points) to 33 s (bands at 140 k-points) on 4 vCPUs (AMD EPYC), summing to 69 s.", "r²SCAN single point with band energies, 3 runs (8 atoms, 54 k-points): from 9 s to 12 s (both of those: bands at 320 k-points) on 16 vCPUs (AMD EPYC), summing to 32 s.", "BoltzTraP2, band interpolation and Boltzmann transport (8 atoms, 5 bands, 470 irreducible k-points): 23 s on 4 vCPUs (AMD EPYC).", "Together these used 15 vCPU-minutes."]}}